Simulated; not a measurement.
{"formula": "Sc2MnInC", "space_group": "P4/mmm", "property": "altermagnetism and spin splitting", "method": {"name": "r²SCAN", "program": "dft", "known_error": "Its classing of a given order agreed with a second analysis for all 137 antiferromagnets in our tests, so it is as sure as the calculated order and structure."}, "notes": ["In the calculated order, spins are opposed in all of the Mn–Mn pairs at 4.05 Å and in none at 4.57 Å. The real crystal's pattern can be another.", "The remaining notes are on the crystal's structure and ground state.", "r²SCAN can give a metal moments that are too large, or that the real one lacks, and can choose the wrong order."], "structure": {"cell": {"a": 4.567, "c": 4.049}, "sites": [["Sc", "2e", 0, 0.5, 0.5], ["Mn", "1a", 0, 0, 0], ["In", "1c", 0.5, 0.5, 0], ["C", "1b", 0, 0, 0.5]], "relaxed_in": "r²SCAN", "starting_structure": "a calculated one from the Alexandria database"}, "values": {"is_altermagnet": false, "largest_spin_moment_within_a_sphere_μB": 3.15}, "ground_state": {"method": "r²SCAN", "program": "dft", "energy_above_hull_meV_per_atom": 0, "magnetic_order": "antiferromagnetic"}, "notes_on_the_results": {"notes": ["It isn't an altermagnet, since a translation takes one spin's atoms to the other's, which makes the two spins' bands the same at every k-point. None of the orders that were searched is one."]}}